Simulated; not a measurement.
{"formula": "YIn3S6", "space_group": "P2_1/m", "property": "point defect", "of": {"defect": "In vacancy", "site": ["In", "2e", 0.5962, 0.25, 0.1692]}, "method": {"name": "r²SCAN supercell at one k-point, searched from several starting structures in PBEsol, corrected for its size, and set against HSE06's band edges", "program": "VASP 6.6.1, with our DFT code for the band edges and the permittivity, and pydefect 0.10.1 for the correction"}, "notes": ["At a charge of −1 or above, the vacancy's holes can bond the anions around it in many ways. So further starting structures brought those anions together, or moved one towards the empty site. The most promising new structures, if any, were also relaxed in r²SCAN, and count where it finds them clearly lower. A still lower one isn't ruled out.", "Only the nearest neighbours are listed, so longer bonds may be left out.", "The remaining notes are on the crystal's structure and ground state.", "The gap in r²SCAN is typically 20 to 30% too narrow, by our tests."], "caution": "Some of these results are doubtful; see the notes after them.", "values": {"host_band_gap_eV": 1.98, "stable_charges": [1, -3], "further_charges_may_be_stable": true, "transition_levels": [{"charges": "+1/-3", "above_valence_band_eV": 1.0, "below_conduction_band_eV": 0.97}], "formation_energy_with_fermi_level_at_valence_band_top_eV": {"+1": 0.61, "0": 2.37, "-1": 2.68, "-3": 4.62}, "formation_energy_with_fermi_level_in_mid_gap_eV": 1.6, "growth_for_these_energies": {"favours_the_defect": "most", "chemical_potentials_from_elements_at_0_K_eV": {"In": -1.92}, "in_equilibrium_with": ["the phases into which the crystal would decompose, in its place", "elemental S", "solid In₂S₃ from the Materials Project"]}, "opposite_growth": {"chemical_potentials_from_elements_at_0_K_eV": {"In": -0.38}, "in_equilibrium_with": ["the phases into which the crystal would decompose, in its place", "solid In₂S₃ from the Materials Project", "solid InS from the Materials Project"], "adds_to_formation_energy_eV": 1.54}}, "structure": {"cell": {"a": 10.85, "b": 3.852, "c": 11.221, "beta": 111.95}, "sites": [["Y", "2e", 0.2019, 0.25, 0.051], ["In", "2e", 0.334, 0.25, 0.4387], ["In", "2e", 0.5962, 0.25, 0.1692], ["In", "2e", 0.9824, 0.25, 0.7048], ["S", "2e", 0.1049, 0.25, 0.4515], ["S", "2e", 0.2396, 0.25, 0.7976], ["S", "2e", 0.5616, 0.25, 0.3961], ["S", "2e", 0.5895, 0.25, 0.9283], ["S", "2e", 0.7606, 0.25, 0.7449], ["S", "2e", 0.9631, 0.25, 0.101]], "relaxed_in": "r²SCAN", "starting_structure": "a calculated one from the Alexandria database"}, "ground_state": {"method": "r²SCAN", "program": "our DFT code", "energy_above_hull_meV_per_atom": 34, "magnetic_order": "none"}, "notes_on_the_results": {"notes": ["Charges from +1 to −3 were calculated, in a supercell of 60 atoms whose images lie 10.8 Å apart. There, at one mean-value k-point, away from Γ, VASP relaxed 34 defect structures with PBEsol, and then, with r²SCAN, the best at each charge that the defect held. A relaxation stops, often at its first step in the second functional, once it is predicted to gain under 4 meV more in the first or 8 meV in the second, and that gain is counted. One that runs out of steps may have up to 50 meV left. The size correction (after Kumagai and Oba) uses a static permittivity of 17 to 22 by axis. Of three sites it is on the one that is lowest at a charge of −3, by 0.38 and 1.12 eV in PBEsol. Its other charges were started only there, and on another site its levels may differ.", "Aligned by the mean electrostatic potential, HSE06's valence-band top lies 0.37 eV below r²SCAN's, and its conduction-band bottom 0.04 eV above r²SCAN's, whose gap is 1.57 eV with the supercell's settings. Unless it is said below, a deep level stays put while those edges move, so its depth changes by that edge's shift.", "The level (+1/−3) takes more than one electron at once (negative U), and there the charge 0 lies 0.75 eV higher, −1 lies 0.06 eV higher and −2 lies 0.16 eV higher with its hole self-trapped (and its self-interaction taken out).", "At a charge of −3, its 6 nearest S (at first 2.55 to 2.71 Å away) move about 0.05 Å outwards. At a charge of +1, one S atom nearby moves 2.2 Å, into the empty site, and then has 2 S at 2.05 to 2.09 Å.", "At a charge of −1 it or the atoms near it can rearrange, but the best such structure that was found misses being stable by 0.06 eV where it comes nearest: its 6 nearest S (at first 2.55 to 2.71 Å away) move by up to 0.2 Å outwards and 0.5 Å inwards, and two S have formed a bond of 2.11 Å.", "These energies put the crystal 34 meV per atom above its competing phases of other formulas, so it is taken as level with them, which narrows the chemical potentials' range or fixes them.", "The following capture's numbers are only for information, and aren't settled, since one of its two states is never stable. At a charge of −2 the defect can capture an electron from the conduction-band bottom, which frees 1.13 eV. The atoms then move, by 3.1 amu^½ Å in mass-weighted distance, and give 0.67 eV to phonons, so the emission peaks at 0.46 eV. Of that relaxation, 0.21 eV is the correction for the cell's size, mostly for the ions' polarisation beyond it. The motion and its forces are only those within the cell. By the forces that set off that motion, the phonons' mean energy is 31 meV, and so the Huang–Rhys factor is 22. That makes the band 0.34 eV wide at half its height in the cold, and 0.46 eV at 300 K. The two states' parabolas cross 0.08 eV up, which is the classical barrier to capture without light. Any error in HSE06's gap passes into these energies. This capture is at the level (−2/−3), 0.85 eV above the valence-band top and 1.13 eV below the conduction-band bottom. That isn't among the levels above, since the state at a charge of −2 misses being stable by 0.16 eV where it comes nearest. In that state the hole traps itself. It is shared by two S, which close from 3.21 to 2.86 Å and hold 48% and 20% of its orbital.", "With the Fermi level at the valence-band top, Y on In's site and a distant vacancy of Y together cost 0.7 eV less, so there this vacancy may turn into such a pair. With the Fermi level at the valence-band top, S on In's site and a distant vacancy of S together cost 1.6 eV less, so there this vacancy may turn into such a pair.", "With the Fermi level at the valence-band top, the formation energy is 3.77 eV at a charge of −2. By these runs that charge is never stable.", "With the Fermi level less than 0.43 eV below the conduction-band bottom its energy is below zero, so it would form until it had pushed the Fermi level back."], "on_the_method": {"known_error": "This sort of defect wasn't checked systematically, but donors' levels deeper than 0.1 eV were 0.4 eV from measured ones on average, and anion vacancies' 0.6 eV; formation energies were 0.5 eV off for Schottky and Frenkel pairs, nearly all in halides, and a like calculation of neutral oxygen vacancies was 0.8 eV off."}}, "run_times": {"this_property": ["Our DFT code, r²SCAN single point (20 atoms, 24 k-points): 14 s on 4 vCPUs (Intel Xeon 6975P-C).", "Our DFT code, HSE06 single point with band energies (20 atoms, 30 k-points, bands at 3 k-points): 3.9 min on 16 vCPUs (AMD EPYC).", "Our DFT code, r²SCAN single point with band energies (20 atoms, 48 k-points, bands at 4 k-points): 21 s on 4 vCPUs (Intel Xeon).", "Our DFT code, r²SCAN DFPT Γ-point phonons, permittivity and Born charges with their ground state (20 atoms, 40 k-points, further k-points of its own for the field's response): 5.2 min on 4 vCPUs (AMD EPYC).", "pydefect, finite-size charge corrections, 44 runs: 2 to 5 s each on 4 vCPUs, summing to 1.8 min.", "Its runs, timed or not, include those on the perfect crystal, and any on an element, but not those behind its hull of competing phases."]}}